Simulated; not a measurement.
{"formula": "Pd13Au3", "space_group": "Amm2", "property": "orbital make-up of the electronic states", "method": {"name": "r²SCAN, with Löwdin's projections of the states", "program": "our DFT code", "known_error": "In our tests on 61 crystals, our DFT code and VASP agreed within 0.05 eV on a centre and 1 point on a share nine times in ten, but another choice of orbitals often changes a share by 10 to 60% of itself, and typically moves a centre by 0.1 eV, or by 0.3 for an early metal's d and 0.7 for a metal's p."}, "notes": ["Our DFT code projects the states on free atoms' orbitals, made orthogonal by Löwdin's method, and our own script averages over energy, so counts and shares are approximate.", "A shell's centre is the mean energy of the middle 80% of its filled states, over all its element's atoms, and its marks are the means around their 10% and 90% points. Its count includes its share of the bonds, so a formally empty shell has one too.", "Energies are from the Fermi level, and states are counted down to −12 eV. A shell may have gaps between its marks, so its centre is a mean and needn't be a level. Weight in a distant band can pull a mark far out, and the centre too.", "Densities of states are of both spins, and are converged to about 5%, except beside narrow peaks and in dips. Those at the Fermi level are averaged over about 0.1 eV, so beside a steep edge they take in its tail.", "The rest of the states lies in shells that aren't named, such as most elements' outer s, or in no orbital, as between the atoms. Most metals' empty p shells aren't projected on, so their neighbours' counts and shares take in part of that weight.", "These states are calculated without spin–orbit coupling, which would split Au 5d."], "caution": "The crystal's structure or ground state is in some doubt; see the notes after the results.", "structure": {"cell": {"a": 7.897, "b": 7.901, "c": 7.912}, "sites": [["Pd", "2a", 0, 0, 0], ["Pd", "2a", 0, 0, 0.4953], ["Pd", "2b", 0.5, 0, 0.0006], ["Pd", "4c", 0.2485, 0, 0.2468], ["Pd", "4d", 0, 0.2466, 0.2481], ["Pd", "4e", 0.5, 0.2479, 0.2471], ["Pd", "8f", 0.2478, 0.2488, 0.998], ["Au", "2b", 0.5, 0, 0.4948], ["Au", "4c", 0.248, 0, 0.7492]], "relaxed_in": "r²SCAN", "starting_structure": "a calculated one from the Alexandria database"}, "values": {"filled_shells": {"Pd 4d": {"electrons_per_atom": 9.3, "centre_eV": -2.37, "lower_mark_eV": -4.6, "upper_mark_eV": -0.5}, "Au 5d": {"electrons_per_atom": 9.7, "centre_eV": -4.05, "lower_mark_eV": -5.5, "upper_mark_eV": -1.3}}, "states_at_the_fermi_level_per_eV_per_atom": 1.28, "mean_states_per_eV_per_atom_in_ranges_from_the_fermi_level": {"−1.5 to 0 eV": 1.82, "−0.3 to 0 eV": 1.67, "0 to 0.3 eV": 0.92, "0 to 1.5 eV": 0.4}, "shares_at_the_fermi_level_percent": {"Pd 4d": 89, "Au 5d": 5, "the rest": 6}, "states_at_the_fermi_level_per_eV_per_atom_of_its_element": {"Pd 4d": 1.41, "Au 5d": 0.34}}, "ground_state": {"method": "r²SCAN", "program": "our DFT code", "energy_above_hull_meV_per_atom": 11, "magnetic_order": "ferromagnetic"}, "notes_on_the_results": {"notes": ["Within 1.5 eV of the Fermi level the density of states, per eV and atom and averaged over about 0.1 eV, is highest (2.16) at −0.40 eV. Within 1.5 eV of the Fermi level it is lowest (0.22) at +1.05 eV.", "The remaining notes are on the crystal's structure and ground state.", "DFT often gives a metal weak moments that the real one lacks, so this one's may not be real."]}, "run_times": {"this_property": ["Our DFT code, r²SCAN single point with density of states (16 atoms, 245 k-points, 1,296-point k-mesh for the density of states, spin-polarised): 7.2 min on 16 vCPUs (Intel Xeon)."]}}